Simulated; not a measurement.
{"formula": "Sr3Nb2O8", "space_group": "R-3m", "property": "surface energy and band edges", "of": {"face": "(0 0 0 1)", "termination": "Sr, with 3 O at 0.77 Å beneath it as cut"}, "method": {"name": "r²SCAN on a slab, with HSE06 for the band edges that are marked so", "program": "dft", "known_error": "In our tests on ten faces, ionisation energies were on average 0.4 eV off in HSE06 and 0.8 in r²SCAN, and up to 1.1 and 1.7 too low (MgO), and seven faces' affinities 0.3 and 0.4 eV off on average, and up to 0.9 and 1.2; the surface energy is untested."}, "notes": ["The cut breaks 19.7 Sr–O (2.52 Å) bonds per nm², for the two new faces together.", "The slab is bare and stoichiometric. A learned potential (PET-OMat) chose its cut and starting positions, from which r²SCAN relaxed it, with its middle held. A reconstruction may have been missed.", "The remaining notes are on the crystal's structure and ground state.", "In a wide-gap oxide of Ti, V, Nb, Ta, Mo or W, the gap in r²SCAN is typically 0 to 15% below the measured edge of absorption, by our tests."], "caution": "Some of these results are doubtful; see the notes after them.", "values": {"surface_energy_J_per_m2": 1.01, "ionisation_energy_eV": 4.5, "electron_affinity_eV": -0.46, "ionisation_energy_hse06_eV": 5.19, "electron_affinity_hse06_eV": -0.63, "tensile_surface_stress_averaged_over_directions_N_per_m": 1.1, "outer_atoms_move_out_from_slab_middle_A": {"Sr": -0.21}}, "structure": {"cell": {"a": 5.927, "c": 20.098}, "sites": [["Sr", "3a", 0, 0, 0], ["Sr", "6c", 0, 0, 0.1945], ["Nb", "6c", 0, 0, 0.404], ["O", "6c", 0, 0, 0.3131], ["O", "18h", 0.1629, 0.8371, 0.1008]], "relaxed_in": "r²SCAN", "starting_structure": "a calculated one from the Alexandria database", "slab": {"atoms": 39, "thickness_A": 20.1, "surface_cell": {"a": 5.93, "b": 5.93, "gamma": 120.0}}}, "ground_state": {"method": "r²SCAN", "program": "dft", "energy_above_hull_meV_per_atom": 62, "magnetic_order": "none"}, "notes_on_the_results": {"notes": ["Relaxed in a learned potential, the crystal itself gains a little by distorting, which may have lowered this surface energy by up to 0.08 J/m².", "The slab's lowest empty level lies 0.9 eV below the crystal's conduction band. It isn't counted as a state of the face, since it is bound by under 0.7 eV, if at all, and so probably spreads into the vacuum.", "The surface stress isn't converged with thickness: a thinner slab gives 1.6 N/m."]}, "run_times": {"this_property": ["The learned potential PET-OMat, first guess at the structure, which DFT may not use (13 atoms): 10 s on 4 vCPUs (AMD EPYC).", "The learned potential PET-OMat, screening and relaxations of candidate slabs, 4 runs (at most 128 atoms): from 4.2 min (1 face) to 11 min (14 faces) on 16 vCPUs (AMD EPYC), summing to 26 min.", "r²SCAN relaxation in a fixed cell (52 atoms, 9 k-points, cell with vacuum, 7 steps): 53 s on 16 vCPUs (Intel Xeon).", "r²SCAN single point, 2 runs: 5 s (13 atoms, 64 k-points) and 64 s (52 atoms, 8 k-points, cell with vacuum) on 4 vCPUs.", "r²SCAN relaxation in a fixed cell, 7 runs (9 k-points, cell with vacuum): from 10 s (26 atoms, 6 steps) to 52 s (78 atoms, 8 steps) on 16 vCPUs (AMD EPYC), summing to 3.3 min.", "r²SCAN single point, 6 runs (cell with vacuum): from 15 s (52 atoms, 9 k-points) to 39 s (78 atoms, 8 k-points) on 16 vCPUs (AMD EPYC), summing to 2.4 min.", "r²SCAN single point, 6 runs: from 10 s (13 atoms, 4×4×4 k-mesh) to 34 s (39 atoms, 6 k-points, cell with vacuum) on 4 vCPUs (AMD EPYC), summing to 2.1 min.", "r²SCAN single point with band energies, 4 runs (cell with vacuum): from 18 s (39 atoms, 16 k-points, bands at 12 k-points) to 66 s (78 atoms, 8 k-points, bands at 18 k-points) on 16 vCPUs (AMD EPYC), summing to 3.5 min.", "r²SCAN single point with band energies, 2 runs (13 atoms, bands at 1 k-point): 7 s (25 k-points) and 8 s (36 k-points) on 4 vCPUs (AMD EPYC).", "HSE06 single point with band energies (13 atoms, 25 k-points, bands at 2 k-points): 11 s on 16 vCPUs (AMD EPYC).", "HSE06 single point, 3 runs (cell with vacuum): from 21 s (26 atoms, 9 k-points) to 1.9 min (52 atoms, 9 k-points) on 16 vCPUs (AMD EPYC), summing to 2.9 min.", "Together these used 11 vCPU-hours.", "These runs were for 4 cuts of its faces together."]}}